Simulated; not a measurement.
{"series": "SiClCH2CHCH2*, on the clean faces of conductors", "what_changes": "the face", "about": "These values are gathered from the members' own records, and the series may have further members that aren't given here. A pair of members is compared in the methods that have both. The methods disagree on it if two put it in opposite orders, each by more than any stated margin, and it's otherwise too close to tell if one is within that margin. Signs are counted likewise. A percentage is null where the mean size is within the margin. Agreement between methods doesn't show that they're right.", "quantities": [{"quantity": "the energy of 3 CH4(g) + SiH4(g) + HCl(g) → SiClCH2CHCH2* + 6 H2(g), in eV", "methods_and_checks": ["Plane-wave PAW DFT. rev-vdW-DF2 made the structures and vibrations, from starts that learned potentials proposed, and r²SCAN+rVV10, optB88-vdW and RPBE are single points on those structures. optB88-vdW is close kin to rev-vdW-DF2, so their agreement shows little, and RPBE has no dispersion, so it binds large fragments too weakly. A star marks what is adsorbed. Each fragment is alone in its cell on a clean face, where a film that grows is crowded and rough. Energies are electronic, with no zero-point energy unless they say so. Against 9 binding energies of H, O and small molecules on Ru, Rh and Ir, derived from measurements, the mean absolute error was 0.33 eV (29% of the mean size) in rev-vdW-DF2, 0.49 (43%) in r²SCAN+rVV10, 0.33 (29%) in optB88-vdW and 0.29 (25%) in RPBE. In rev-vdW-DF2, all of them were too strong. RPBE's error is mostly that of NH₃ and two alkanes, which it binds too weakly or not at all. In rev-vdW-DF2, 7 differences between them of over 0.2 eV (0.61 on average) were 25% off, and 100% had the right sign. So rev-vdW-DF2 missed our pass mark (0.2 eV and 25%, with differences under 50% off and 85% right in sign). Trends between faces are barely tested. No measured case had a halogen, a precursor or a large ligand, or was on Mo or a compound."], "members": [{"member": "CoSi(100)", "rev-vdW-DF2": 0.03, "r²SCAN+rVV10": 0.14, "optB88-vdW": 0.17, "RPBE": 1.81}, {"member": "CoSi₂(110)", "note": "It moves an atom of the slab by 0.83 Å, so it doesn't simply lie on the face as that was cut.", "rev-vdW-DF2": 0.35, "r²SCAN+rVV10": 0.49, "optB88-vdW": 0.3, "RPBE": 1.91}, {"member": "CoSi₂(111)", "rev-vdW-DF2": 0.91, "r²SCAN+rVV10": 0.89, "optB88-vdW": 1.02, "RPBE": 2.47}, {"member": "IrSi(011)", "rev-vdW-DF2": -0.25, "r²SCAN+rVV10": -0.35, "optB88-vdW": -0.05, "RPBE": 1.56}, {"member": "MnP-type RhSi(011)", "rev-vdW-DF2": 0.31, "r²SCAN+rVV10": 0.49, "optB88-vdW": 0.38, "RPBE": 2.09}, {"member": "NiSi(010)", "rev-vdW-DF2": -0.23, "r²SCAN+rVV10": -0.26, "optB88-vdW": -0.18, "RPBE": 1.42}, {"member": "NiSi(111)", "note": "It moves an atom of the slab by 1.18 Å, so it doesn't simply lie on the face as that was cut.", "rev-vdW-DF2": 0.0, "r²SCAN+rVV10": 0.05, "optB88-vdW": 0.06, "RPBE": 1.56}, {"member": "NiSi₂(111)", "rev-vdW-DF2": 0.87, "r²SCAN+rVV10": 1.05, "optB88-vdW": 0.85, "RPBE": 2.36}, {"member": "δ-Ni₂Si(100)", "rev-vdW-DF2": 0.06, "r²SCAN+rVV10": 0.16, "optB88-vdW": 0.17, "RPBE": 1.68}], "agreement": {"margin": 0.05, "all methods but RPBE": {"on_each_member's_sign": {"agree": 6, "disagree": 0, "too_close_to_tell": 3}, "on_each_pair's_order": {"agree": 31, "disagree": 2, "too_close_to_tell": 3}}, "all methods": {"on_each_member's_sign": {"agree": 5, "disagree": 2, "too_close_to_tell": 2}, "on_each_pair's_order": {"agree": 30, "disagree": 2, "too_close_to_tell": 4}}, "r²SCAN+rVV10 against rev-vdW-DF2": {"on_each_member's_sign": {"agree": 7, "disagree": 0, "too_close_to_tell": 2}, "on_each_pair's_order": {"agree": 31, "disagree": 0, "too_close_to_tell": 5}, "mean_difference": 0.0678, "mean_absolute_difference_as_percent_of_the_mean_size": 30.2, "mean_absolute_difference_in_changes_between_members_as_percent_of_their_mean_size": 23.9}, "optB88-vdW against rev-vdW-DF2": {"on_each_member's_sign": {"agree": 6, "disagree": 0, "too_close_to_tell": 3}, "on_each_pair's_order": {"agree": 31, "disagree": 0, "too_close_to_tell": 5}, "mean_difference": 0.0744, "mean_absolute_difference_as_percent_of_the_mean_size": 26.9, "mean_absolute_difference_in_changes_between_members_as_percent_of_their_mean_size": 18.5}, "RPBE against rev-vdW-DF2": {"on_each_member's_sign": {"agree": 5, "disagree": 2, "too_close_to_tell": 2}, "on_each_pair's_order": {"agree": 30, "disagree": 0, "too_close_to_tell": 6}, "mean_difference": 1.65, "mean_absolute_difference_as_percent_of_the_mean_size": 492.0, "mean_absolute_difference_in_changes_between_members_as_percent_of_their_mean_size": 27.7}}}]}